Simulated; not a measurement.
{"formula": "MgSc2S3", "space_group": "Pnma", "property": "electric field gradients and quadrupole couplings", "method": {"name": "r²SCAN", "program": "dft", "known_error": "In our tests on 74 crystals, 83 quadrupole couplings of various elements lay typically 10% from the measured ones, and within 25% four times in five, though small ones can be far off."}, "notes": ["The gradients are for atoms at rest. Vzz is the tensor's principal value of largest size. A coupling is the size of eQVzz/h, for the isotope's tabulated quadrupole moment Q (Stone, IAEA, INDC(NDS)-0833, 2021). A site's number counts its element's sites in the structure's order."], "caution": "Some of these results are doubtful; see the notes after them.", "values": {"sites": {"Mg": {"Vzz_1e21_V_per_m2": 0.08, "asymmetry": 0.81, "isotope": "25Mg", "quadrupole_coupling_size_MHz": 0.363, "highest_NQR_line_MHz": 0.099}, "Sc1": {"Vzz_1e21_V_per_m2": -0.57, "asymmetry": 0.43, "Vzz_axis": "along b (towards a neighbouring S)", "isotope": "45Sc", "quadrupole_coupling_size_MHz": 3.01, "highest_NQR_line_MHz": 0.633}, "Sc2": {"Vzz_1e21_V_per_m2": -0.71, "asymmetry": 0.41, "Vzz_axis": "towards a neighbouring S", "isotope": "45Sc", "quadrupole_coupling_size_MHz": 3.76, "highest_NQR_line_MHz": 0.791}, "S1": {"Vzz_1e21_V_per_m2": 1.05, "asymmetry": 0.15, "isotope": "33S", "quadrupole_coupling_size_MHz": 1.76, "highest_NQR_line_MHz": 0.884}, "S2": {"Vzz_1e21_V_per_m2": 1.44, "asymmetry": 0.04, "isotope": "33S", "quadrupole_coupling_size_MHz": 2.42, "highest_NQR_line_MHz": 1.21}, "S3": {"Vzz_1e21_V_per_m2": -0.96, "asymmetry": 0.96, "isotope": "33S", "quadrupole_coupling_size_MHz": 1.6, "highest_NQR_line_MHz": 0.917}}}, "structure": {"cell": {"a": 7.365, "b": 5.198, "c": 11.09}, "sites": [["Mg", "4c", 0.1218, 0.25, 0.0833], ["Sc", "4c", 0.1174, 0.25, 0.419], ["Sc", "4c", 0.1223, 0.25, 0.7458], ["S", "4c", 0.3655, 0.25, 0.9197], ["S", "4c", 0.3714, 0.25, 0.2498], ["S", "4c", 0.3789, 0.25, 0.5813]], "relaxed_in": "r²SCAN", "starting_structure": "a calculated one from the Alexandria database"}, "ground_state": {"method": "r²SCAN", "program": "dft", "energy_above_hull_meV_per_atom": 67, "magnetic_order": "none"}, "notes_on_the_results": {"notes": ["At Sc1, a coarser mesh of k-points changes the gradient by 8%.", "At Sc2, a coarser mesh of k-points changes the gradient by 6%.", "At Mg, S1, S2 and S3, a coarser mesh of k-points may change the gradient by up to a quarter, or by 0.04 × 10²¹ V/m² where it is small.", "Where the asymmetry is near 1, Vzz's sign and axis say little.", "The remaining notes are on the crystal's structure and ground state.", "Another structure of this formula, one from OQMD in space group P-3m1, lies 44 meV per atom below the crystal."]}, "run_times": {"this_property": ["r²SCAN single point with electric field gradients, 2 runs (24 atoms): 21 s (210 k-points) and 32 s (432 k-points) on 16 vCPUs (Intel Xeon)."]}}